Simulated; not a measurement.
{"formula": "CuSiO3·H2O", "space_group": "R-3", "property": "relaxed structure and ground state", "method": {"name": "rVV10", "program": "VASP 6.6.1", "in_general": "The crystal is relaxed with density functional theory in VASP, a plane-wave PAW code, using rVV10, a nonlocal van der Waals functional, with spin. DFT starts from a learned potential's guess (PET-MAD or PET-OMat) where that lies near the starting structure, and from the starting structure too where the guess goes far. A few collinear magnetic orders are tried wherever a moment survives, and the relaxation keeps the starting symmetry unless such an order lowers it. All this is at 0 K, for perfectly ordered crystals, without zero-point energy, spin–orbit coupling or a Hubbard U. VASP gives the energies, forces and stresses, and our own optimiser moves the atoms and the cell, with the stress corrected for the finite cutoff."}, "values": {"volume_Å3_per_atom": 10.25, "density_g_per_cm3": 3.19, "formation_energy_eV_per_atom": -1.619, "band_gap_eV": 0.88, "least_direct_gap_eV": 0.91, "magnetic_order": "antiferromagnetic", "net_spin_moment_μB_per_formula_unit": 0.0, "largest_atomic_spin_moment_μB": 0.62}, "structure": {"cell": {"a": 14.749, "c": 7.836}, "sites": [["Cu", "18f", 0.0028, 0.4052, 0.4335], ["H", "18f", 0.025, 0.1498, 0.9563], ["H", "18f", 0.063, 0.8895, 0.1927], ["Si", "18f", 0.0423, 0.8252, 0.5422], ["O", "18f", 0.0214, 0.7204, 0.4365], ["O", "18f", 0.0475, 0.8663, 0.073], ["O", "18f", 0.067, 0.5585, 0.3841], ["O", "18f", 0.0711, 0.1802, 0.416]], "relaxed_in": "rVV10", "starting_structure": "a measured one from the Crystallography Open Database", "before_relaxation": {"space_group": "R-3", "cell": {"a": 14.566, "c": 7.778}, "sites": [["Cu", "18f", 0.0039, 0.4065, 0.437], ["H", "18f", 0.04, 0.146, 0.941], ["H", "18f", 0.053, 0.891, 0.18], ["Si", "18f", 0.0418, 0.8244, 0.5413], ["O", "18f", 0.0188, 0.7193, 0.4359], ["O", "18f", 0.0398, 0.8578, 0.0785], ["O", "18f", 0.0656, 0.5588, 0.3806], ["O", "18f", 0.0715, 0.1809, 0.4173]]}}, "measured": ["Measured at an unlisted temperature: a = 14.566 Å and c = 7.778 Å (Ribbe et al., American Mineralogist 62, 807, 1977; COD 9000576). The relaxed volume is 3.3% larger. In the measured cell, the relaxed fractional coordinates put every atom but H within 0.13 Å of its measured place, and every H within 0.28 Å. A measured place of H is often rough, above all where it was found with X-rays, which hardly see H and put it too near the atom that it is bonded to."], "notes_on_the_results": {"notes": ["Relaxed CuSiO₃·H₂O: space group R-3, 48 atoms in the primitive cell, 10.25 Å³ per atom, 3.19 g/cm³", "Neighbours: Cu has 5 O (4 at 1.97 to 2.00 and 1 at 2.52 Å) [1 more O at 2.82 Å]. H1 has 1 O at 1.00 Å, and faces 1 O at 1.70 Å (O–H···O 160°). H2 has 1 O at 0.99 Å, and faces 1 O at 1.86 Å (O–H···O 171°). Si has 4 O (1 at 1.63, 1 at 1.64 and 2 at 1.67 Å) [SiO₄ tetrahedron, angles 106 to 113°]. O1 and O3 have 1 Si at 1.63 to 1.64 Å and 2 Cu at 1.97 to 2.00 Å. O2 has 2 H at 0.99 and 1.00 Å (110° apart) and 1 Cu at 2.52 Å. O4 has 2 Si at 1.67 Å (129° apart). The shortest Si–Si distance is 3.01 Å, Cu–Cu 3.02 Å and Cu–Si 3.13 Å.", "DFT ends in this structure both from the starting structure and from a learned potential's guess.", "Formation energy: −1.619 eV per atom, from fcc Cu (space group Fm-3m), H₂ molecules, Si (space group Fd-3m) and O₂ molecules.", "Magnetism: antiferromagnetic, with no net moment. Spins are opposed in all of the Cu–Cu pairs at 3.02 Å and in 2/3 at 3.17 Å. The spins form alternating (110) layers, 1.4 to 2.8 Å apart. The moments within atomic spheres, whose radii are about 0.4 of each atom's shortest bond and so grow with it, are Cu ±0.61; O1 ±0.12 and 0.00 μB. A doubled cell would be over our limit of 80 atoms, so spins that are one cell apart were parallel in every start.", "This is the lowest state found from five collinear starts. On the structure relaxed from parallel spins, rougher runs with fewer k-points give the states these energies in meV per Cu, by the share of Cu–Cu pairs that are opposed: this order (all at 3.01 Å and 2/3 at 3.18 Å), −21; none at 3.01 Å and 2/3 at 3.18 Å, −13.3; all at 3.01 Å and none at 3.18 Å, −10.1; parallel, 0. With each relaxed and with the full k-points, this state lies 24 meV per Cu below parallel spins. The list leaves out the state without moments, which lies at +145.", "This order shifts atoms by up to 0.02 Å, which is averaged out in the structure above. Before that averaging, 1/3 of Cu has 5 O (4 at 1.97 to 2.01 and 1 at 2.51 Å) and 2/3 has 5 O (4 at 1.97 to 2.00 and 1 at 2.53 Å).", "Band gap (rVV10): 0.88 eV, indirect, from the zone-boundary point k = (0.5, 0, 0.5) to the zone-boundary point k = (0.5, 0.5, 0). The least direct gap is 0.91 eV, at the zone-boundary point k = (0.5, 0, 0.5). Here k is in the reciprocal axes of the conventional cell."]}, "run_times": {"this_calculation": ["The learned potential PET-MAD, first guess at the structure, which DFT may not use (48 atoms): 19 s on 4 vCPUs (Intel Xeon).", "VASP, rVV10 single point, 9 runs (48 atoms): from 88 s (3×3×3 k-mesh, light settings) to 7.8 min (40 k-points, spin-polarised) on 32 vCPUs, summing to 37 min.", "The learned potential PET-OMat, finite-difference Hessian to precondition DFT's relaxation, 5 runs (48 atoms): 15 to 31 s each on 4 vCPUs (AMD EPYC), summing to 1.9 min.", "VASP, rVV10 relaxation, 5 runs (48 atoms, spin-polarised): from 20 min (54 k-points, 3 steps) to 47 min (3×3×3 k-mesh, 13 steps) on 32 vCPUs, summing to 2.6 h.", "VASP, rVV10 single point with band energies (48 atoms, 48 k-points, bands at 228 k-points, spin-polarised): 73 min on 32 vCPUs (AMD EPYC).", "Together these used 143 vCPU-hours."]}}